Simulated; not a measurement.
{"formula": "SrSnP", "space_group": "P4/nmm", "property": "surface energy and work function", "of": {"face": "(1 0 0)", "termination": "SrSnP, with SrSnP at 2.18 Å beneath it as cut"}, "method": {"name": "r²SCAN+rVV10 on a slab", "program": "dft", "known_error": "In our r²SCAN tests, work functions were 0.2 eV too low on average and up to 0.7 (37 faces of 16 crystals), and five elements' mean surface energies within 21% of measurement; compounds' are untested."}, "notes": ["The surface stress is rough: in our test on one face of a metal, it went from 0.8 to 1.9 N/m with the mesh and the thickness.", "The cut breaks 10.3 Sr–P (3.08 Å) bonds per nm², for the two new faces together.", "The slab is bare and stoichiometric. A learned potential (PET-OMat) chose its cut and starting positions, from which r²SCAN+rVV10 relaxed it. A reconstruction may have been missed, and no other thickness was tried.", "The values leave out spin–orbit coupling."], "values": {"surface_energy_J_per_m2": 0.87, "work_function_eV": 3.56, "tensile_surface_stress_averaged_over_directions_N_per_m": 0.3, "outer_atoms_move_out_from_slab_middle_A": {"Sr": -0.16, "Sn": -0.14, "P": 0.0}}, "structure": {"origin_choice": 2, "cell": {"a": 4.356, "c": 8.938}, "sites": [["Sr", "2c", 0.25, 0.25, 0.1675], ["Sn", "2c", 0.25, 0.25, 0.5517], ["P", "2c", 0.25, 0.25, 0.8264]], "relaxed_in": "r²SCAN+rVV10", "starting_structure": "a calculated one from the Materials Project", "slab": {"atoms": 24, "thickness_A": 17.4, "surface_cell": {"a": 4.36, "b": 8.94, "gamma": 90.0}}}, "ground_state": {"method": "r²SCAN+rVV10", "program": "dft", "energy_above_hull_meV_per_atom": 0, "magnetic_order": "none"}, "notes_on_the_results": {"notes": ["Another cut of this face gives 0.79 J/m²."]}, "run_times": {"this_property": ["The learned potential PET-OMat, first guess at the structure, which DFT may not use (6 atoms): 9 s on 4 vCPUs (Intel Xeon).", "The learned potential PET-OMat, screening and relaxations of candidate slabs, 3 runs (at most 112 atoms): from 38 s (1 face) to 1.9 min (14 faces) on 16 vCPUs (Intel Xeon), summing to 3.4 min.", "r²SCAN+rVV10 relaxation in a fixed cell, 4 runs (cell with vacuum): from 10 s (12 atoms, 81 k-points, 4 steps) to 2.0 min (48 atoms, 25 k-points, 4 steps) on 16 vCPUs (AMD EPYC), summing to 3.6 min.", "r²SCAN+rVV10 single point, 8 runs: from 10 s (6 atoms, 1,352 k-points) to 2.7 min (48 atoms, 49 k-points, cell with vacuum) on 16 vCPUs (AMD EPYC), summing to 5.3 min.", "Together these used 3.3 vCPU-hours.", "These runs were for 4 cuts of its faces together."]}}